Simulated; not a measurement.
{"formula": "La2FePdO6", "space_group": "C2/m", "property": "effective masses", "method": {"name": "r²SCAN+U without spin–orbit coupling or phonons, as the bare bands' conductivity masses, averaged over each edge's carriers at 300 K", "program": "The DFT code and BoltzTraP2 26.3.1", "known_error": "We have no test on magnets, whose masses depend strongly on the functional and the U."}, "notes": ["A carrier's mass is the harmonic mean over directions.", "The distance to the next band is the least at one k-point, among the states within 0.1 eV of the edge.", "A density-of-states mass is that of one band with both spins which would hold as many carriers.", "The moments are held in their order, which a real crystal may have lost at 300 K. Another order, even of nearly the same energy, can halve or double a heavy mass.", "These masses can depend strongly on the U, and with the same U two codes differed by a quarter in one of our tests. Real carriers in such a crystal may hop as small polarons, which are left out.", "Coordinates of k are in the reciprocal axes of the conventional cell.", "The remaining notes are on the crystal's structure and ground state.", "r²SCAN+U can choose the wrong magnetic order, or give one to a crystal that really has none."], "caution": "Some of these results are doubtful; see the notes after them.", "values": {"electron_mass_mₑ": 0.85, "electron_masses_by_direction_mₑ": {"at 3° from c": 0.44, "along b": 0.8, "at 3° from the normal to the bc plane": 21}, "electron_density_of_states_mass_mₑ": 1.2, "effective_density_of_conduction_states_at_300_K_per_cm3": 3.1e+19, "conduction_bottom_at": "Γ", "distance_to_the_next_conduction_band_of_its_spin_eV": 1.35, "distance_to_the_conduction_bottom_of_the_other_spin_eV": 0.48, "hole_mass_mₑ": 1.0, "hole_masses_by_direction_mₑ": {"at 6° from the normal to the bc plane": 0.44, "at 6° from c": 2.5, "along b": 2.9}, "hole_density_of_states_mass_mₑ": 1.2, "effective_density_of_valence_states_at_300_K_per_cm3": 3.4e+19, "valence_top_at": "zone-boundary point k = (0, 0, 0.5)", "distance_to_the_next_valence_band_of_its_spin_eV": 1.12, "distance_to_the_valence_top_of_the_other_spin_eV": 0.87}, "structure": {"cell": {"a": 9.901, "b": 5.506, "c": 5.599, "beta": 123.96}, "sites": [["La", "4i", 0.248, 0, 0.7357], ["Fe", "2a", 0, 0, 0], ["Pd", "2d", 0, 0.5, 0.5], ["O", "4i", 0.2325, 0, 0.1404], ["O", "8j", 0.0565, 0.249, 0.3048]], "relaxed_in": "r²SCAN+U (U = 2.5 eV on Fe)", "starting_structure": "a calculated one from the Alexandria database"}, "ground_state": {"method": "r²SCAN+U", "program": "dft", "energy_above_hull_meV_per_atom": 51, "magnetic_order": "ferrimagnetic"}, "notes_on_the_results": {"notes": ["The gap of these bands, 0.31 eV, is well under HSE06's, 1.57, but HSE06 can overstate the gaps of such compounds, so either may be the nearer.", "The real crystal may be a metal, without these band edges.", "The remaining notes are on the crystal's structure and ground state.", "The crystal's relaxation began in space group R-3 with 10 atoms in the primitive cell, and didn't keep that symmetry.", "The crystal has moments on Pd, which has no U, and in our tests on such compounds the gap in r²SCAN+U was typically a third of HSE06's."]}, "run_times": {"this_property": ["r²SCAN+U single point with band energies, 5 runs (10 atoms, 7×7×7 k-mesh, spin-polarised): from 18 s to 35 s (both of those: bands at 320 k-points) on 16 vCPUs (AMD EPYC), summing to 2.1 min.", "BoltzTraP2, band interpolation and Boltzmann transport (10 atoms, 3 bands, 769 irreducible k-points): 18 s on 4 vCPUs (AMD EPYC).", "Together these used 35 vCPU-minutes."]}}